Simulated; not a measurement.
{"property": "binding of a point defect to a dislocation", "host": "GaAs", "host_structure": "zinc-blende", "dislocation": "30° Shockley partial", "burgers_vector": "1/6⟨112⟩, 2.31 Å long", "line": "⟨110⟩", "glide_plane": "{111}", "core": "As core", "form": "glide set, with its core atoms paired along the line", "defect": "Ge in place of Ga", "series": ["Substitutes for Ga, and its vacancy, at the 30° Shockley partial (As core) in GaAs, by defect", "Ge in place of Ga at the dislocations of GaAs, by dislocation"], "definition": "The defect's energy in the perfect crystal less that at its best place found at the core, each over the same cell without it, so that a positive value means attraction. The defect is defined by the atoms added and removed, and may take any shape. The main value has the Fermi level at the middle of each method's own gap, and on each side the charge that HSE06 makes stable there, among those found. The cores' own bands keep their filling.", "cell": "A periodic cell of 576 atoms, 16.0 Å long along the line, has two straight dislocations of opposite sign, joined by a ribbon of intrinsic stacking fault. Each lies 19 Å from the nearest other, and the cell was strained to cancel its mean stress, except along the line. The two cores are chemically unlike, and can carry opposite charges, which shifts each one's electrostatic potential. One dislocation takes the defect.", "method": "Plane-wave PAW DFT in our DFT code, at 0 K, with no vibrations or spin–orbit coupling. Every run has a cutoff of 330 eV (the middle of its fade, and below the program's default for many elements), with our DFT code's larger frozen core for As, and Gaussian smearing of 0.01 eV. r²SCAN relaxed the structures, at its own lattice. The values in HSE06 and a dielectric-dependent r²SCAN hybrid (8.6% exact exchange, which is 1/ε∞ in r²SCAN) are single points on those. Each supercell's energy follows our DFT code's search for lower electronic states, magnetic ones included. The reference is a perfect supercell of 576 atoms with the same length along the line. Forces are under 0.02 eV/Å, at the k-point (¼, ¼, ¼). Charged cells have Kumagai and Oba's correction, with r²SCAN's static permittivity (a mean of 13.7), and the two cells are aligned by the potential at the atoms farthest from the cores. A charge counts only where our own test finds its carriers bound to the defect, and not spread through the cell or along a core. A carrier that only a hybrid's own relaxation would trap is missed.", "search": "At the core the learned potential PET-MAD made 67 relaxations, from unlike sites and from random leaps. At each charge of the main search another learned potential relaxed 47 starts. DFT relaxed 27 structures: the lowest of those and some sites picked for their strain or bonding, and at other charges its own lowest and some with a bond opened. The perfect crystal was searched likewise, with 6 in DFT.", "known_errors": "This kind of calculation missed its small check against measurements. In Si, r²SCAN binds neutral O 44% and neutral B 90% more strongly than measured, and neutral Au 53% more weakly, though measurements average over sites. A weaker check of sites, mostly against images of nitride alloys, passed with 9 of 10: in eight cases in GaN, AlN and diamond (four from one experiment) r²SCAN puts the solute on the observed side of the core, as its size alone would, and in GaN it picks the dislocation that gathers more Al, but not the one that gathers more Mg. Binding energies in other hosts, and the charge levels, are unchecked. In 15 repeats, a cell with 1.8 times the atoms changed r²SCAN's binding by 0.025 eV (3%) on average, and by up to 0.08 eV (20%) for a charged dopant in GaAs. In 5, a longer line changed it by 0.016 eV (1%) on average. In 29 random cases, two searches from different seeds, one twice as wide and neither with exchanges of atoms, gave main values within 0.05 eV in 25. For a vacancy and an interstitial in SiC they differed by 0.6 and 0.7 eV (19 and 66%). In 6 cases the energy at some charge differed by over 0.1 eV, so the other charges and the levels are less sure. On 67 bindings in 14 semiconductors, r²SCAN in VASP differed by 0.024 eV (2%) on average, and at most by 0.18 eV (43%), for Cu in InP. That leaves out five in which VASP ended in another spin state, and those in which it gave no value. In 58 tests of r²SCAN, PBEsol and RPBE on small cells, these settings gave forces within 0.5% of those at 600 eV with the default cores.", "doubts": ["A charged defect's binding here includes the electrostatic potential of a charged line, which depends on the distance to the other core, and in a real crystal on its screening.", "Some of these results are doubtful; see the notes after them."], "charge": {"at_the_core": 1, "in_the_perfect_crystal": 1}, "binding_energy_eV": {"r²SCAN": 0.01, "HSE06": 0.02, "dielectric-dependent r²SCAN hybrid": 0.01}, "agreement": "At least one is within 0.03 eV of zero, so the sign is unsure. They span 0.01 eV, or 75% of their mean size.", "by_charge": {"+1": {"r²SCAN at the core": "4 As at 2.41–2.46 Å, 0.0 μB", "r²SCAN in the perfect crystal": "4 As at 2.46 Å, 0.0 μB", "binding_eV": {"r²SCAN": 0.01, "HSE06": 0.02}}, "0": {"r²SCAN at the core": "4 As at 2.41–2.46 Å, 1.0 μB", "r²SCAN in the perfect crystal": "4 As at 2.51–2.52 Å, 1.0 μB, and metastable, as freeing carriers to a band gains 0.29 eV"}, "−1": {"r²SCAN at the core": "4 As at 2.38–2.48 Å, 0.0 μB", "r²SCAN in the perfect crystal": "4 As at 2.53–2.54 Å, 0.0 μB, and metastable, as freeing carriers to a band gains 0.75 eV"}, "−2": {"r²SCAN at the core": "4 As at 2.51–2.60 Å, 1.0 μB, but not stable while the clean core is neutral, so the core itself may hold these carriers", "r²SCAN in the perfect crystal": "not calculated"}, "−3": {"r²SCAN at the core": "4 As at 2.41–2.49 Å, 0.0 μB, but not stable while the clean core is neutral, so the core itself may hold these carriers", "r²SCAN in the perfect crystal": "not calculated"}}, "charge_levels": {"about": "Transitions between the charges that count, in eV above the perfect crystal's valence edge, so with no shallow, hydrogen-like ones. HSE06 has only the charges that r²SCAN makes stable in or near its gap, at the core or in the crystal. The core's are given only within the window in which the clean core stays neutral, as judged by the clean array's bands and by opening a bond to trap two carriers.", "r²SCAN": {"crystal's_gap": 0.96, "in_the_perfect_crystal": "none found", "window": [0.1, 0.65], "at_the_core": {"+1/−1": 0.42}, "binding_eV_with_the_Fermi_level_at_the_window's_ends": [0.01, 0.46]}, "HSE06": {"crystal's_gap": 1.36, "in_the_perfect_crystal": "none found", "window": [0.12, 0.93], "at_the_core": {"+1/−1": 0.69}, "binding_eV_with_the_Fermi_level_at_the_window's_ends": [0.02, 0.5]}}, "by_place": {"about": "r²SCAN's binding at each unlike place that it relaxed, with the charge +1 there and in the perfect crystal. It leaves out 1 where the defect didn't hold that charge or the other dislocation changed, which may be lower.", "columns": ["x from the core's middle (Å)", "y", "the clean site's volume (% over the crystal's)", "nearest atoms", "binding (eV)"], "rows": [[1.0, -6.7, -2.8, "4 As at 2.41–2.46 Å", 0.01], [-8.3, -9.8, 0.0, "4 As at 2.46–2.47 Å", -0.01, "between the dislocations"], [5.4, 0.0, -1.5, "4 As at 2.41–2.47 Å", -0.03], [-2.4, 0.0, 0.2, "4 As at 2.43–2.50 Å", -0.11], [-3.2, 3.3, 0.3, "4 As at 2.47–2.50 Å", -0.12], [2.0, 0.0, -0.6, "4 As at 2.43–2.49 Å", -0.12], [1.9, 0.0, 8.4, "4 As at 2.47–2.54 Å", -0.28]]}, "structures_in_r²SCAN": {"about": "Of the main states. Atoms are given in Å from the guest, with z along the line, and at the core y normal to {111}. The crystal's nearest neighbours are 2.45 Å apart. A Löwdin charge depends on its basis, and suits only a comparison of the two places.", "clean_core": {"period_ang": 8.02, "in_8.02_ang_of_line": {"rings_of_3_4_5_or_7_atoms": {"5": 3}, "atoms_without_their_four_usual_neighbours": {"As bonded to 1 As and 3 Ga": 2}}, "shortest_and_longest_bonds_ang": {"Ga–As": [2.4, 2.56], "As–As": [2.53, 2.53]}, "least_and_greatest_bond_angle_deg": [91, 124]}, "at_the_core": {"ang_from_the_core's_middle": 6.7, "side": "the extra half-plane's (compressed)", "clean_site's_Voronoi_volume_percent_over_the_crystal's": -2.8, "clean_site's_neighbours": {"As": 4}, "electron's_potential_energy_at_the_clean_site_over_the_far_atoms'_eV": -0.01, "nearest_atoms": "4 As at 2.41–2.46 Å", "ang_off_its_site": 0.02, "host_atoms_that_moved_over_0.3_bonds": 0, "Lowdin_charge_e": 0.25, "moment_added_to_the_cell_muB": 0.0, "charge_correction_eV": 0.06, "atoms": ["Ge 0.00 0.00 0.00", "As 0.02 2.41 0.01", "As 1.14 -0.71 2.03", "As -2.34 -0.72 0.12", "As 1.14 -0.72 -2.06", "Ga 1.14 -3.18 1.98", "Ga 3.45 0.15 1.86", "Ga -2.32 -3.18 0.09", "Ga 1.14 -3.19 -2.04", "Ga -3.50 0.09 -1.89", "Ga -1.22 3.28 -1.89", "Ga -1.19 3.28 1.97", "Ga -0.08 0.16 -4.02", "Ga -0.08 0.17 4.03", "Ga 3.46 0.14 -2.13", "Ga 2.29 3.37 -0.19", "Ga -3.50 0.10 2.17"]}, "in_the_perfect_crystal": {"nearest_atoms": "4 As at 2.46 Å", "ang_off_its_site": 0.0, "host_atoms_that_moved_over_0.3_bonds": 0, "Lowdin_charge_e": 0.25, "moment_added_to_the_cell_muB": 0.0, "charge_correction_eV": 0.06, "atoms": ["Ge 0.00 0.00 0.00", "As 0.00 2.46 0.00", "As -2.32 -0.82 0.00", "As 1.16 -0.82 -2.01", "As 1.16 -0.82 2.01", "Ga -3.47 0.02 -2.03", "Ga -1.17 3.27 -2.03", "Ga -3.47 0.02 2.03", "Ga -1.18 3.27 2.03", "Ga 2.35 3.27 0.00", "Ga 1.15 -3.31 -1.99", "Ga 3.50 0.02 -1.99", "Ga 1.15 -3.30 1.99", "Ga 3.50 0.02 1.99", "Ga -0.03 0.02 -4.03", "Ga -2.30 -3.31 0.00", "Ga -0.03 0.02 4.03"]}}, "notes_on_the_results": {"doubts": ["The defect is hardly bound or is repelled, so the value is only that of the best place tried, 7 Å from the core's middle, and would tend to zero farther out."]}, "run_times": ["r²SCAN relaxation of the host alone in the dipole's cell, with a search for lower electronic states, in our DFT code (576 atoms): 48 s on one H200.", "a search of a defect's sites and shapes, with the learned potential PET-MAD, 2 runs (576 atoms): 198 to 217 s each on 16 vCPUs (AMD EPYC).", "r²SCAN relaxation of the defect in the dipole's cell, with a search for lower electronic states, in our DFT code, 27 runs (576 atoms): 46 to 150 s each on one H100.", "relaxations with a learned potential, and not DFT, 8 runs (576 atoms): 2 to 21 s each on one shared H100.", "r²SCAN relaxation of the host after the guest has left, in the dipole's cell, with a search for lower electronic states, in our DFT code, 6 runs (576 atoms): 49 to 78 s each on one H100.", "HSE06 single point of the defect in the dipole's cell, with a search for lower electronic states, in our DFT code, 3 runs (576 atoms): 97 to 105 s each on one H100.", "HSE06 single point of the host alone in the dipole's cell, with a search for lower electronic states, in our DFT code (576 atoms): 93 s on one H100.", "r²SCAN relaxation of carriers that the clean core traps, in the dipole's cell, with a search for lower electronic states, in our DFT code (576 atoms): 52 s on one H200.", "r²SCAN relaxation of carriers that the clean core traps, in the dipole's cell, with a search for lower electronic states, in our DFT code (576 atoms): 54 s on one H100.", "HSE06 single point of carriers that the clean core traps, in the dipole's cell, with a search for lower electronic states, in our DFT code (576 atoms): 89 s on one H200.", "dielectric-dependent r²SCAN hybrid single point of the defect in the dipole's cell, with a search for lower electronic states, in our DFT code (576 atoms): 124 s on one H100.", "dielectric-dependent r²SCAN hybrid single point of the host alone in the dipole's cell, with a search for lower electronic states, in our DFT code (576 atoms): 113 s on one H200.", "r²SCAN relaxation of the host alone in the perfect supercell, with a search for lower electronic states, in our DFT code (576 atoms): 41 s on one H100.", "r²SCAN relaxation of the defect in the perfect supercell, with a search for lower electronic states, in our DFT code, 6 runs (576 atoms): 44 to 150 s each on one H100.", "HSE06 single point of the defect in the perfect supercell, with a search for lower electronic states, in our DFT code, 2 runs (576 atoms): 98 to 116 s each on one H100.", "HSE06 single point of the host alone in the perfect supercell, with a search for lower electronic states, in our DFT code (576 atoms): 87 s on one H200.", "dielectric-dependent r²SCAN hybrid single point of the defect in the perfect supercell, with a search for lower electronic states, in our DFT code (576 atoms): 123 s on one H100.", "dielectric-dependent r²SCAN hybrid single point of the host alone in the perfect supercell, with a search for lower electronic states, in our DFT code (576 atoms): 114 s on one H200."]}